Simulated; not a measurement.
{"formula": "Ho", "space_group": "P6_3/mmc", "property": "relaxed structure and ground state", "method": {"name": "MS2", "program": "VASP 6.6.1", "in_general": "The crystal is relaxed with density functional theory in VASP, a plane-wave PAW code, using MS2, a meta-GGA functional, with spin. DFT starts from a learned potential's guess (PET-MAD or PET-OMat) where that lies near the starting structure, and from the starting structure too where the guess goes far. A few collinear magnetic orders are tried wherever a moment survives, and the relaxation keeps the starting symmetry unless such an order lowers it. All this is at 0 K, for perfectly ordered crystals, without zero-point energy, spin–orbit coupling, a Hubbard U or long-range dispersion forces. VASP gives the energies, forces and stresses, and our own optimiser moves the atoms and the cell, with the stress corrected for the finite cutoff. In our tests, runs on one structure settled in states up to 0.17 eV per atom apart, and volumes were up to 8% too small.", "caveats": ["Holding 4f in the core can leave false steps in formation energy against La and Lu, which keep it in the valence. We haven't measured them in MS2. A frozen 4f shell overstates the lanthanides' contraction. In our r²SCAN tests against measured cells, insulators' volumes were typically 2% too large with Pr or Nd and 1 to 2% too small with Dy to Tm, against 0.5% too large with Y, La or Lu.", "Our PAW files hold the 4f electrons of Ho in the core, as those of a trivalent ion, so its 4f moments and levels are left out unless a method treats that shell by name."]}, "notes": ["Ho is calculated as trivalent, with its 4f electrons held in the core, so their moment and levels are left out.", "Holding 4f in the core can leave false steps in formation energy against La and Lu, which keep it in the valence. We haven't measured them in MS2. A frozen 4f shell overstates the lanthanides' contraction. In our r²SCAN tests against measured cells, insulators' volumes were typically 2% too large with Pr or Nd and 1 to 2% too small with Dy to Tm, against 0.5% too large with Y, La or Lu."], "structure": {"cell": {"a": 3.549, "c": 5.505}, "sites": [["Ho", "2c", "1/3", "2/3", 0.25]], "relaxed_in": "MS2", "starting_structure": "a measured one from the Crystallography Open Database", "before_relaxation": {"space_group": "P6_3/mmc", "cell": {"a": 3.577, "c": 5.616}, "sites": [["Ho", "2c", "1/3", "2/3", 0.25]]}}, "values": {"volume_Å3_per_atom": 30.02, "density_g_per_cm3": 9.12, "formation_energy_eV_per_atom": 0.0, "band_gap_eV": 0.0, "magnetic_order_without_4f_moments": "none"}, "measured": ["Measured at an unlisted temperature: a = 3.577 Å and c = 5.616 Å (Spedding et al., Acta Crystallographica, 1956; COD 9010994). The relaxed volume is 3.5% smaller."], "notes_on_the_results": {"notes": ["Relaxed Ho: space group P6_3/mmc, 2 atoms in the primitive cell, 30.02 Å³ per atom, 9.12 g/cm³", "Neighbours: Ho has 12 Ho (6 at 3.43 and 6 at 3.55 Å) [anticuboctahedron].", "Formation energy: 0.000 eV per atom, from hcp Ho (space group P6_3/mmc).", "Magnetism: no moments. Ho's 4f moment is left out, since its 4f electrons are held in the core.", "This is the lowest state found from five collinear starts. On the structure relaxed from parallel spins, rougher runs with fewer k-points give the states these energies in meV per Ho: parallel, −0.7; no moments, 0. With each relaxed and with the full k-points, none of them keeps its moments.", "Band gap (MS2): none, so it is a metal. The density of states at the Fermi level, averaged over about 0.1 eV, is 1.68 per eV per atom."]}, "run_times": {"this_calculation": ["VASP, MS2 single point, 7 runs (light settings): from 14 s (2 atoms, 847 k-points) to 2.4 min (4 atoms, 378 k-points, spin-polarised) on 4 vCPUs, summing to 6.5 min.", "The learned potential PET-OMat, finite-difference Hessian to precondition DFT's relaxation, 4 runs (2 atoms): 7 to 13 s each on 4 vCPUs (AMD EPYC), summing to 41 s.", "VASP, MS2 relaxation, 2 runs (2 atoms, 4 steps): 95 s (847 k-points) and 2.5 min (2,250 k-points) on 4 vCPUs.", "VASP, MS2 relaxation, 2 runs (2 atoms, 2,250 k-points, spin-polarised, 4 steps): 3.3 to 3.5 min each on 16 vCPUs (AMD EPYC).", "VASP, MS2 single point with band energies (2 atoms, 847 k-points, bands at 174 k-points): 79 s on 4 vCPUs (Intel Xeon).", "Together these used 2.7 vCPU-hours."]}}